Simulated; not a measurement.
{"material": "amorphous In₀.₇B₀.₃O₁.₀₉N₀.₂₇ on 4H-SiC", "family": "amorphous insulators on GaN and silicon carbide", "design": {"channel": "4H-SiC", "host": "In", "guest": "B", "share": 0.3, "nitrogen": 0.2}, "what": "one periodic stack of amorphous In₀.₇B₀.₃O₁.₀₉N₀.₂₇ and 4H-SiC(0001), with two interfaces", "formula": "In35B15C120H24N16O63Si120", "method": "Quenched from the melt with the learned potential PET-MAD, and partly relaxed in r²SCAN with the channel's inner planes held. The barriers use this stack's line-up, HSE06 edges for the channel, and dielectric-dependent PBE0 edges for the vibrating glass. The channel is two mirrored halves, whose backs are capped with hydrogen and face each other across a gap.", "check_against_measurements": {"summary": "Barriers for holes were compared with 18 photoemission values from three groups, mostly of simple oxides on GaN. A change of insulator within one group's values was 0.63 eV off, against 1.03 eV for predicting no change, but among the metal oxides alone it was hardly better than predicting no change. Barriers for electrons failed the same check (1.6 eV off, no better than no change), and oxynitrides, the interface's own dipole and the other properties are unchecked.", "properties": {"barrier for holes": {"bar": "missed, with an error in a change of 0.63 eV, where 0.5 was allowed and predicting no change gives 1.03", "least_change_taken_as_resolved": "0.65 eV"}}, "failed": {"barrier for electrons": "an error in a change of 1.63 eV, against a bar of 0.50 and 1.60 for predicting no change"}}, "caveats": ["By our own rule, a cell is partly crystallised if its cations' strongest Bragg peak is over half a perfect crystal's. Glassy ones have 0.15 to 0.4 of it, and some lie between.", "The hybrid's gaps of these glasses can miss those of real films by about 2 eV either way. Silica's is 9.9 eV against a measured 8.9 (Afanas'ev and Stesmans, 2000), and MgO's barriers on GaN are 2.3 eV for holes and 0.1 for electrons, against a measured 1.2 and 2.8 (Supardan and colleagues, 2019)."], "caution": "Some of these results are doubtful; see the notes after them.", "quench_ps": 13.8, "partly_crystallised": false, "strongest_bragg_peak_of_the_cations": 0.221, "barriers_ev": {"electrons": -1.859, "holes": 1.621}, "r2scan_gap_at_one_k_point_ev": 0.075, "largest_force_left_ev_angstrom": 0.899, "structure_from_learned_potential": {"lattice_angstrom": [[9.228, 5.328, 0.0], [-9.228, 5.328, 0.0], [0.0, 0.0, 46.209]], "sites_fractional": [["Si", 0.0021, 0.5049, 0.5948], ["Si", 0.1662, 0.836, 0.5943], ["Si", 0.004, 0.0108, 0.5917], ["Si", 0.1668, 0.3362, 0.5913], ["Si", 0.3381, 0.6687, 0.5932], ["Si", 0.3295, 0.1657, 0.5946], ["Si", 0.4987, 0.4962, 0.594], ["Si", 0.6694, 0.8373, 0.5943], ["Si", 0.5006, 0.002, 0.5936], ["Si", 0.6666, 0.333, 0.5952], ["Si", 0.8328, 0.6688, 0.5928], ["Si", 0.8415, 0.1734, 0.5932], ["C", 0.1702, 0.6709, 0.5804], ["C", 0.333, 0.0007, 0.5803], ["C", 0.1696, 0.1708, 0.5784], ["C", 0.3346, 0.5012, 0.5794], ["C", 0.5029, 0.8363, 0.58], ["C", 0.499, 0.3307, 0.5803], ["C", 0.6653, 0.6682, 0.5801], ["C", 0.8342, 0.0033, 0.5793], ["C", 0.6704, 0.1679, 0.5805], ["C", 0.8331, 0.5015, 0.5802], ["C", 0.0009, 0.8387, 0.5803], ["C", 0.0015, 0.3383, 0.5788], ["Si", 0.1673, 0.6675, 0.5393], ["Si", 0.3332, 0.0, 0.5392], ["Si", 0.1676, 0.1674, 0.5381], ["Si", 0.3336, 0.5001, 0.5387], ["Si", 0.5006, 0.8339, 0.539], ["Si", 0.4998, 0.3327, 0.5394], ["Si", 0.6661, 0.6667, 0.5391], ["Si", 0.8329, 0.0003, 0.5386], ["Si", 0.6676, 0.1671, 0.5392], ["Si", 0.8328, 0.4997, 0.5393], ["Si", 0.0002, 0.8343, 0.5389], ["Si", 0.9996, 0.3343, 0.5385], ["C", 0.1667, 0.5, 0.5251], ["C", 0.3333, 0.8333, 0.5251], ["C", 0.1667, 1.0, 0.5251], ["C", 0.3333, 0.3333, 0.5251], ["C", 0.5, 0.6667, 0.5251], ["C", 0.5, 0.1667, 0.5251], ["C", 0.6667, 0.5, 0.5251], ["C", 0.8333, 0.8333, 0.5251], ["C", 0.6667, 1.0, 0.5251], ["C", 0.8333, 0.3333, 0.5251], ["C", 0.0, 0.6667, 0.5251], ["C", 0.0, 0.1667, 0.5251], ["Si", 0.1667, 0.5, 0.4841], ["Si", 0.3333, 0.8333, 0.4841], ["Si", 0.1667, 1.0, 0.4841], ["Si", 0.3333, 0.3333, 0.4841], ["Si", 0.5, 0.6667, 0.4841], ["Si", 0.5, 0.1667, 0.4841], ["Si", 0.6667, 0.5, 0.4841], ["Si", 0.8333, 0.8333, 0.4841], ["Si", 0.6667, 1.0, 0.4841], ["Si", 0.8333, 0.3333, 0.4841], ["Si", 0.0, 0.6667, 0.4841], ["Si", 0.0, 0.1667, 0.4841], ["C", 0.1667, 0.6667, 0.4704], ["C", 0.3333, 0.0, 0.4704], ["C", 0.1667, 0.1667, 0.4704], ["C", 0.3333, 0.5, 0.4704], ["C", 0.5, 0.8333, 0.4704], ["C", 0.5, 0.3333, 0.4704], ["C", 0.6667, 0.6667, 0.4704], ["C", 0.8333, 0.0, 0.4704], ["C", 0.6667, 0.1667, 0.4704], ["C", 0.8333, 0.5, 0.4704], ["C", 0.0, 0.8333, 0.4704], ["C", 0.0, 0.3333, 0.4704], ["Si", 0.1667, 0.6667, 0.4296], ["Si", 0.3333, 0.0, 0.4296], ["Si", 0.1667, 0.1667, 0.4296], ["Si", 0.3333, 0.5, 0.4296], ["Si", 0.5, 0.8333, 0.4296], ["Si", 0.5, 0.3333, 0.4296], ["Si", 0.6667, 0.6667, 0.4296], ["Si", 0.8333, 0.0, 0.4296], ["Si", 0.6667, 0.1667, 0.4296], ["Si", 0.8333, 0.5, 0.4296], ["Si", 0.0, 0.8333, 0.4296], ["Si", 0.0, 0.3333, 0.4296], ["C", 1.0, 0.5, 0.4161], ["C", 0.1667, 0.8333, 0.4161], ["C", 0.0, 0.0, 0.4161], ["C", 0.1667, 0.3333, 0.4161], ["C", 0.3333, 0.6667, 0.4161], ["C", 0.3333, 0.1667, 0.4161], ["C", 0.5, 0.5, 0.4161], ["C", 0.6667, 0.8333, 0.4161], ["C", 0.5, 1.0, 0.4161], ["C", 0.6667, 0.3333, 0.4161], ["C", 0.8333, 0.6667, 0.4161], ["C", 0.8333, 0.1667, 0.4161], ["Si", 1.0, 0.5, 0.3751], ["Si", 0.1667, 0.8333, 0.3751], ["Si", 0.0, 0.0, 0.3751], ["Si", 0.1667, 0.3333, 0.3751], ["Si", 0.3333, 0.6667, 0.3751], ["Si", 0.3333, 0.1667, 0.3751], ["Si", 0.5, 0.5, 0.3751], ["Si", 0.6667, 0.8333, 0.3751], ["Si", 0.5, 1.0, 0.3751], ["Si", 0.6667, 0.3333, 0.3751], ["Si", 0.8333, 0.6667, 0.3751], ["Si", 0.8333, 0.1667, 0.3751], ["C", 0.1667, 0.6667, 0.3614], ["C", 0.3333, 0.0, 0.3614], ["C", 0.1667, 0.1667, 0.3614], ["C", 0.3333, 0.5, 0.3614], ["C", 0.5, 0.8333, 0.3614], ["C", 0.5, 0.3333, 0.3614], ["C", 0.6667, 0.6667, 0.3614], ["C", 0.8333, 0.0, 0.3614], ["C", 0.6667, 0.1667, 0.3614], ["C", 0.8333, 0.5, 0.3614], ["C", 0.0, 0.8333, 0.3614], ["C", 0.0, 0.3333, 0.3614], ["H", 0.1667, 0.6667, 0.3383], ["H", 0.3333, 0.0, 0.3383], ["H", 0.1667, 0.1667, 0.3383], ["H", 0.3333, 0.5, 0.3383], ["H", 0.5, 0.8333, 0.3383], ["H", 0.5, 0.3333, 0.3383], ["H", 0.6667, 0.6667, 0.3383], ["H", 0.8333, 0.0, 0.3383], ["H", 0.6667, 0.1667, 0.3383], ["H", 0.8333, 0.5, 0.3383], ["H", 0.0, 0.8333, 0.3383], ["H", 0.0, 0.3333, 0.3383], ["Si", 0.9957, 0.5, 0.0016], ["Si", 0.1653, 0.8331, 0.999], ["Si", 0.0004, 0.003, 0.9985], ["Si", 0.1652, 0.3362, 0.999], ["Si", 0.3313, 0.6696, 0.0006], ["Si", 0.3376, 0.1739, 0.0], ["Si", 0.5036, 0.5086, 0.0007], ["Si", 0.6674, 0.8411, 1.0], ["Si", 0.5004, 0.0027, 0.999], ["Si", 0.6585, 0.3313, 0.9986], ["Si", 0.832, 0.6707, 0.0002], ["Si", 0.8333, 0.1695, 0.9988], ["C", 0.1641, 0.668, 0.0146], ["C", 0.3326, 0.0028, 0.0127], ["C", 0.1671, 0.169, 0.0126], ["C", 0.3324, 0.5021, 0.0133], ["C", 0.4993, 0.836, 0.0141], ["C", 0.4983, 0.339, 0.0147], ["C", 0.6685, 0.6738, 0.0143], ["C", 0.8363, 0.0048, 0.0135], ["C", 0.667, 0.1682, 0.0133], ["C", 0.8282, 0.5007, 0.0135], ["C", 0.0011, 0.8371, 0.0132], ["C", 0.9994, 0.3344, 0.0138], ["Si", 0.1667, 0.6672, 0.0546], ["Si", 0.3333, 0.0005, 0.0538], ["Si", 0.1665, 0.1669, 0.0538], ["Si", 0.3329, 0.5003, 0.0542], ["Si", 0.4998, 0.8337, 0.0543], ["Si", 0.4999, 0.3343, 0.0546], ["Si", 0.6672, 0.668, 0.0546], ["Si", 0.834, 0.0009, 0.0541], ["Si", 0.6668, 0.1668, 0.0538], ["Si", 0.8319, 0.4999, 0.0541], ["Si", 0.0004, 0.8342, 0.054], ["Si", 0.9996, 0.333, 0.0543], ["C", 0.1667, 0.5, 0.068], ["C", 0.3333, 0.8333, 0.068], ["C", 0.1667, 1.0, 0.068], ["C", 0.3333, 0.3333, 0.068], ["C", 0.5, 0.6667, 0.068], ["C", 0.5, 0.1667, 0.068], ["C", 0.6667, 0.5, 0.068], ["C", 0.8333, 0.8333, 0.068], ["C", 0.6667, 1.0, 0.068], ["C", 0.8333, 0.3333, 0.068], ["C", 0.0, 0.6667, 0.068], ["C", 0.0, 0.1667, 0.068], ["Si", 0.1667, 0.5, 0.109], ["Si", 0.3333, 0.8333, 0.109], ["Si", 0.1667, 1.0, 0.109], ["Si", 0.3333, 0.3333, 0.109], ["Si", 0.5, 0.6667, 0.109], ["Si", 0.5, 0.1667, 0.109], ["Si", 0.6667, 0.5, 0.109], ["Si", 0.8333, 0.8333, 0.109], ["Si", 0.6667, 1.0, 0.109], ["Si", 0.8333, 0.3333, 0.109], ["Si", 0.0, 0.6667, 0.109], ["Si", 0.0, 0.1667, 0.109], ["C", 0.1667, 0.6667, 0.1226], ["C", 0.3333, 0.0, 0.1226], ["C", 0.1667, 0.1667, 0.1226], ["C", 0.3333, 0.5, 0.1226], ["C", 0.5, 0.8333, 0.1226], ["C", 0.5, 0.3333, 0.1226], ["C", 0.6667, 0.6667, 0.1226], ["C", 0.8333, 0.0, 0.1226], ["C", 0.6667, 0.1667, 0.1226], ["C", 0.8333, 0.5, 0.1226], ["C", 0.0, 0.8333, 0.1226], ["C", 0.0, 0.3333, 0.1226], ["Si", 0.1667, 0.6667, 0.1635], ["Si", 0.3333, 0.0, 0.1635], ["Si", 0.1667, 0.1667, 0.1635], ["Si", 0.3333, 0.5, 0.1635], ["Si", 0.5, 0.8333, 0.1635], ["Si", 0.5, 0.3333, 0.1635], ["Si", 0.6667, 0.6667, 0.1635], ["Si", 0.8333, 0.0, 0.1635], ["Si", 0.6667, 0.1667, 0.1635], ["Si", 0.8333, 0.5, 0.1635], ["Si", 0.0, 0.8333, 0.1635], ["Si", 0.0, 0.3333, 0.1635], ["C", 1.0, 0.5, 0.177], ["C", 0.1667, 0.8333, 0.177], ["C", 0.0, 0.0, 0.177], ["C", 0.1667, 0.3333, 0.177], ["C", 0.3333, 0.6667, 0.177], ["C", 0.3333, 0.1667, 0.177], ["C", 0.5, 0.5, 0.177], ["C", 0.6667, 0.8333, 0.177], ["C", 0.5, 1.0, 0.177], ["C", 0.6667, 0.3333, 0.177], ["C", 0.8333, 0.6667, 0.177], ["C", 0.8333, 0.1667, 0.177], ["Si", 1.0, 0.5, 0.218], ["Si", 0.1667, 0.8333, 0.218], ["Si", 0.0, 0.0, 0.218], ["Si", 0.1667, 0.3333, 0.218], ["Si", 0.3333, 0.6667, 0.218], ["Si", 0.3333, 0.1667, 0.218], ["Si", 0.5, 0.5, 0.218], ["Si", 0.6667, 0.8333, 0.218], ["Si", 0.5, 1.0, 0.218], ["Si", 0.6667, 0.3333, 0.218], ["Si", 0.8333, 0.6667, 0.218], ["Si", 0.8333, 0.1667, 0.218], ["C", 0.1667, 0.6667, 0.2316], ["C", 0.3333, 0.0, 0.2316], ["C", 0.1667, 0.1667, 0.2316], ["C", 0.3333, 0.5, 0.2316], ["C", 0.5, 0.8333, 0.2316], ["C", 0.5, 0.3333, 0.2316], ["C", 0.6667, 0.6667, 0.2316], ["C", 0.8333, 0.0, 0.2316], ["C", 0.6667, 0.1667, 0.2316], ["C", 0.8333, 0.5, 0.2316], ["C", 0.0, 0.8333, 0.2316], ["C", 0.0, 0.3333, 0.2316], ["H", 0.1667, 0.6667, 0.2548], ["H", 0.3333, 0.0, 0.2548], ["H", 0.1667, 0.1667, 0.2548], ["H", 0.3333, 0.5, 0.2548], ["H", 0.5, 0.8333, 0.2548], ["H", 0.5, 0.3333, 0.2548], ["H", 0.6667, 0.6667, 0.2548], ["H", 0.8333, 0.0, 0.2548], ["H", 0.6667, 0.1667, 0.2548], ["H", 0.8333, 0.5, 0.2548], ["H", 0.0, 0.8333, 0.2548], ["H", 0.0, 0.3333, 0.2548], ["In", 0.9616, 0.792, 0.8226], ["O", 0.422, 0.4964, 0.7948], ["O", 0.6955, 0.6386, 0.6818], ["In", 0.3229, 0.7413, 0.9468], ["O", 0.1944, 0.7643, 0.6748], ["O", 0.104, 0.452, 0.7816], ["N", 0.1608, 0.3842, 0.8269], ["O", 0.5012, 0.0075, 0.6292], ["O", 0.9654, 0.6161, 0.7978], ["In", 0.6766, 0.0267, 0.6545], ["O", 0.8217, 0.502, 0.9126], ["O", 0.4704, 0.0658, 0.8418], ["In", 0.7794, 0.9998, 0.7995], ["In", 0.0402, 0.9685, 0.7637], ["In", 0.1896, 0.1014, 0.685], ["In", 0.3445, 0.9829, 0.8065], ["O", 0.6151, 0.6515, 0.921], ["N", 0.6668, 0.3226, 0.632], ["O", 0.2934, 0.6719, 0.7302], ["B", 0.4212, 0.932, 0.9011], ["B", 0.3745, 0.6256, 0.7147], ["In", 0.6647, 0.1592, 0.7227], ["In", 0.1796, 0.5719, 0.656], ["O", 0.1235, 0.24, 0.7168], ["O", 0.0701, 0.2666, 0.9072], ["O", 0.5488, 0.6885, 0.8408], ["In", 0.5291, 0.6523, 0.6544], ["O", 0.8168, 0.0962, 0.7333], ["O", 0.3546, 0.6656, 0.6286], ["O", 0.5163, 0.5392, 0.9664], ["N", 0.2804, 0.9053, 0.8959], ["N", 0.6138, 0.3202, 0.7397], ["N", 0.0044, 0.5116, 0.6309], ["B", 0.7789, 0.3781, 0.8985], ["O", 0.7865, 0.9686, 0.9025], ["O", 0.1422, 0.3161, 0.6265], ["N", 0.6773, 0.8474, 0.6323], ["In", 0.1607, 0.1718, 0.9351], ["O", 0.8625, 0.8586, 0.7939], ["In", 0.9126, 0.7441, 0.7124], ["O", 0.1556, 0.8424, 0.6297], ["N", 0.7144, 0.3503, 0.8697], ["O", 0.0092, 0.0478, 0.6273], ["O", 0.492, 0.9883, 0.9644], ["O", 0.9477, 0.8062, 0.9094], ["O", 0.0502, 0.7808, 0.748], ["O", 0.271, 0.0118, 0.7152], ["B", 0.1033, 0.2965, 0.6912], ["N", 0.3539, 0.8004, 0.789], ["In", 0.3505, 0.6343, 0.8188], ["B", 0.8901, 0.432, 0.7091], ["O", 0.5388, 0.0512, 0.6855], ["B", 0.8112, 0.9565, 0.8739], ["N", 0.0408, 0.8745, 0.6747], ["In", 0.9995, 0.3679, 0.9343], ["N", 0.4897, 0.3836, 0.9272], ["O", 0.4326, 0.5464, 0.7267], ["O", 0.4822, 0.9778, 0.7465], ["In", 0.0108, 0.2903, 0.7488], ["O", 0.8381, 0.1746, 0.9635], ["O", 0.8673, 0.8658, 0.8655], ["O", 0.3093, 0.1499, 0.6298], ["In", 0.8283, 0.4989, 0.6518], ["In", 0.8025, 0.8343, 0.9364], ["O", 0.1585, 0.3348, 0.9639], ["O", 0.1711, 0.9335, 0.834], ["B", 0.8336, 0.9996, 0.7154], ["O", 0.0018, 0.0048, 0.9625], ["O", 0.9884, 0.4983, 0.9669], ["In", 0.8446, 0.4771, 0.8368], ["In", 0.5234, 0.4713, 0.8391], ["In", 0.4019, 0.155, 0.7463], ["B", 0.5497, 0.5307, 0.9374], ["In", 0.6685, 0.1416, 0.8607], ["O", 0.9101, 0.9369, 0.7265], ["N", 0.2568, 0.0995, 0.7796], ["O", 0.276, 0.6362, 0.8605], ["O", 0.1625, 0.8158, 0.964], ["O", 0.9079, 0.3358, 0.8169], ["N", 0.2798, 0.2061, 0.8971], ["In", 0.9794, 0.6569, 0.9378], ["In", 0.7756, 0.4833, 0.77], ["O", 0.0497, 0.189, 0.6693], ["O", 0.8286, 0.3064, 0.6943], ["O", 0.6723, 0.8631, 0.9654], ["O", 0.8745, 0.1743, 0.63], ["O", 0.4909, 0.484, 0.6289], ["In", 0.3516, 0.8702, 0.7072], ["In", 0.1484, 0.7074, 0.8776], ["O", 0.8043, 0.2703, 0.9106], ["O", 0.6039, 0.0303, 0.7928], ["O", 0.9336, 0.4417, 0.7383], ["O", 0.5368, 0.0749, 0.8993], ["B", 0.9167, 0.7811, 0.8805], ["N", 0.4707, 0.8346, 0.9127], ["In", 0.5643, 0.6384, 0.7652], ["O", 0.349, 0.1964, 0.9641], ["B", 0.0234, 0.1885, 0.6378], ["O", 0.1376, 0.434, 0.69], ["O", 0.8349, 0.6756, 0.6283], ["O", 0.1294, 0.5993, 0.9189], ["B", 0.512, 0.9083, 0.7736], ["O", 0.6001, 0.8414, 0.7676], ["O", 0.6851, 0.4888, 0.8109], ["B", 0.0488, 0.3863, 0.8098], ["In", 0.6631, 0.0561, 0.933], ["In", 0.2393, 0.2695, 0.8008], ["O", 0.4107, 0.2741, 0.6873], ["In", 0.4765, 0.681, 0.8847], ["B", 0.4054, 0.3512, 0.9013], ["O", 0.7773, 0.9635, 0.6882], ["N", 0.9465, 0.6873, 0.8626], ["O", 0.7249, 0.6176, 0.7438], ["O", 0.8961, 0.5511, 0.696], ["B", 0.4933, 0.2932, 0.9508], ["In", 0.3143, 0.078, 0.8676], ["In", 0.4858, 0.1852, 0.6542], ["In", 0.1463, 0.666, 0.7667], ["B", 0.1286, 0.8254, 0.6587], ["O", 0.0012, 0.1449, 0.7812], ["In", 0.572, 0.4614, 0.7093], ["In", 0.1934, 0.3263, 0.8689], ["N", 0.419, 0.4621, 0.8811], ["In", 0.8586, 0.8551, 0.6533], ["O", 0.4121, 0.6856, 0.6872], ["O", 0.3437, 0.2558, 0.8375], ["O", 0.8352, 0.6854, 0.9651], ["O", 0.7783, 0.0235, 0.8515], ["N", 0.6182, 0.3121, 0.9638]]}, "structure_after_r2scan": {"lattice_angstrom": [[9.228, 5.328, 0.0], [-9.228, 5.328, 0.0], [0.0, 0.0, 46.209]], "sites_fractional": [["Si", 0.9991, 0.5018, 0.5939], ["Si", 0.168, 0.8338, 0.5935], ["Si", 0.0048, 0.0077, 0.5908], ["Si", 0.1672, 0.3338, 0.5909], ["Si", 0.3385, 0.6657, 0.5934], ["Si", 0.3308, 0.1635, 0.5943], ["Si", 0.4994, 0.494, 0.5934], ["Si", 0.6701, 0.8337, 0.5939], ["Si", 0.5017, 0.9997, 0.5933], ["Si", 0.6676, 0.3317, 0.5946], ["Si", 0.8338, 0.6677, 0.5919], ["Si", 0.8417, 0.1703, 0.5928], ["C", 0.1703, 0.6679, 0.5804], ["C", 0.3343, 0.999, 0.58], ["C", 0.1706, 0.1692, 0.5783], ["C", 0.3349, 0.4991, 0.5793], ["C", 0.503, 0.8336, 0.5802], ["C", 0.4994, 0.3287, 0.58], ["C", 0.6657, 0.6657, 0.5797], ["C", 0.8345, 0.0007, 0.5791], ["C", 0.671, 0.1662, 0.5804], ["C", 0.8326, 0.5, 0.5796], ["C", 0.0024, 0.8369, 0.5798], ["C", 0.0016, 0.3362, 0.5787], ["Si", 0.1675, 0.6668, 0.5391], ["Si", 0.3335, 0.9998, 0.539], ["Si", 0.1681, 0.1672, 0.538], ["Si", 0.3335, 0.4997, 0.5385], ["Si", 0.5005, 0.8333, 0.5389], ["Si", 0.4998, 0.3322, 0.5391], ["Si", 0.666, 0.6663, 0.5388], ["Si", 0.8327, 0.9998, 0.5383], ["Si", 0.6678, 0.1668, 0.539], ["Si", 0.8326, 0.4994, 0.5388], ["Si", 0.0006, 0.8341, 0.5386], ["Si", 0.9996, 0.3339, 0.5383], ["C", 0.1667, 0.5, 0.5251], ["C", 0.3333, 0.8333, 0.5251], ["C", 0.1667, 1.0, 0.5251], ["C", 0.3333, 0.3333, 0.5251], ["C", 0.5, 0.6667, 0.5251], ["C", 0.5, 0.1667, 0.5251], ["C", 0.6667, 0.5, 0.5251], ["C", 0.8333, 0.8333, 0.5251], ["C", 0.6667, 1.0, 0.5251], ["C", 0.8333, 0.3333, 0.5251], ["C", 0.0, 0.6667, 0.5251], ["C", 0.0, 0.1667, 0.5251], ["Si", 0.1667, 0.5, 0.4841], ["Si", 0.3333, 0.8333, 0.4841], ["Si", 0.1667, 1.0, 0.4841], ["Si", 0.3333, 0.3333, 0.4841], ["Si", 0.5, 0.6667, 0.4841], ["Si", 0.5, 0.1667, 0.4841], ["Si", 0.6667, 0.5, 0.4841], ["Si", 0.8333, 0.8333, 0.4841], ["Si", 0.6667, 1.0, 0.4841], ["Si", 0.8333, 0.3333, 0.4841], ["Si", 0.0, 0.6667, 0.4841], ["Si", 0.0, 0.1667, 0.4841], ["C", 0.1667, 0.6667, 0.4704], ["C", 0.3333, 0.0, 0.4704], ["C", 0.1667, 0.1667, 0.4704], ["C", 0.3333, 0.5, 0.4704], ["C", 0.5, 0.8333, 0.4704], ["C", 0.5, 0.3333, 0.4704], ["C", 0.6667, 0.6667, 0.4704], ["C", 0.8333, 0.0, 0.4704], ["C", 0.6667, 0.1667, 0.4704], ["C", 0.8333, 0.5, 0.4704], ["C", 0.0, 0.8333, 0.4704], ["C", 0.0, 0.3333, 0.4704], ["Si", 0.1667, 0.6667, 0.4296], ["Si", 0.3333, 0.0, 0.4296], ["Si", 0.1667, 0.1667, 0.4296], ["Si", 0.3333, 0.5, 0.4296], ["Si", 0.5, 0.8333, 0.4296], ["Si", 0.5, 0.3333, 0.4296], ["Si", 0.6667, 0.6667, 0.4296], ["Si", 0.8333, 0.0, 0.4296], ["Si", 0.6667, 0.1667, 0.4296], ["Si", 0.8333, 0.5, 0.4296], ["Si", 0.0, 0.8333, 0.4296], ["Si", 0.0, 0.3333, 0.4296], ["C", 1.0, 0.5, 0.4161], ["C", 0.1667, 0.8333, 0.4161], ["C", 0.0, 0.0, 0.4161], ["C", 0.1667, 0.3333, 0.4161], ["C", 0.3333, 0.6667, 0.4161], ["C", 0.3333, 0.1667, 0.4161], ["C", 0.5, 0.5, 0.4161], ["C", 0.6667, 0.8333, 0.4161], ["C", 0.5, 1.0, 0.4161], ["C", 0.6667, 0.3333, 0.4161], ["C", 0.8333, 0.6667, 0.4161], ["C", 0.8333, 0.1667, 0.4161], ["Si", 1.0, 0.5, 0.3751], ["Si", 0.1667, 0.8333, 0.3751], ["Si", 0.0, 0.0, 0.3751], ["Si", 0.1667, 0.3333, 0.3751], ["Si", 0.3333, 0.6667, 0.3751], ["Si", 0.3333, 0.1667, 0.3751], ["Si", 0.5, 0.5, 0.3751], ["Si", 0.6667, 0.8333, 0.3751], ["Si", 0.5, 1.0, 0.3751], ["Si", 0.6667, 0.3333, 0.3751], ["Si", 0.8333, 0.6667, 0.3751], ["Si", 0.8333, 0.1667, 0.3751], ["C", 0.1667, 0.6667, 0.3614], ["C", 0.3333, 0.0, 0.3614], ["C", 0.1667, 0.1667, 0.3614], ["C", 0.3333, 0.5, 0.3614], ["C", 0.5, 0.8333, 0.3614], ["C", 0.5, 0.3333, 0.3614], ["C", 0.6667, 0.6667, 0.3614], ["C", 0.8333, 0.0, 0.3614], ["C", 0.6667, 0.1667, 0.3614], ["C", 0.8333, 0.5, 0.3614], ["C", 0.0, 0.8333, 0.3614], ["C", 0.0, 0.3333, 0.3614], ["H", 0.1667, 0.6667, 0.3383], ["H", 0.3333, 0.0, 0.3383], ["H", 0.1667, 0.1667, 0.3383], ["H", 0.3333, 0.5, 0.3383], ["H", 0.5, 0.8333, 0.3383], ["H", 0.5, 0.3333, 0.3383], ["H", 0.6667, 0.6667, 0.3383], ["H", 0.8333, 0.0, 0.3383], ["H", 0.6667, 0.1667, 0.3383], ["H", 0.8333, 0.5, 0.3383], ["H", 0.0, 0.8333, 0.3383], ["H", 0.0, 0.3333, 0.3383], ["Si", 0.9939, 0.4952, 0.0018], ["Si", 0.162, 0.8264, 0.9987], ["Si", 0.9988, 0.9974, 0.998], ["Si", 0.1658, 0.3311, 0.9993], ["Si", 0.3304, 0.6642, 0.0013], ["Si", 0.3347, 0.1665, 0.0007], ["Si", 0.5024, 0.5028, 0.001], ["Si", 0.6664, 0.8355, 0.9994], ["Si", 0.4956, 0.9929, 0.9999], ["Si", 0.6574, 0.3236, 0.999], ["Si", 0.8301, 0.6659, 0.9998], ["Si", 0.8358, 0.1655, 0.0002], ["C", 0.162, 0.6631, 0.0145], ["C", 0.3301, 0.9967, 0.0126], ["C", 0.1656, 0.1637, 0.0123], ["C", 0.3321, 0.497, 0.0131], ["C", 0.4989, 0.8308, 0.0142], ["C", 0.4981, 0.3333, 0.0142], ["C", 0.6668, 0.6688, 0.0139], ["C", 0.8353, 0.9993, 0.0132], ["C", 0.6655, 0.1616, 0.0131], ["C", 0.8261, 0.4958, 0.013], ["C", 0.999, 0.8321, 0.0126], ["C", 0.0007, 0.3316, 0.014], ["Si", 0.1662, 0.6663, 0.0548], ["Si", 0.3324, 0.9991, 0.0541], ["Si", 0.166, 0.1657, 0.054], ["Si", 0.3329, 0.4997, 0.0544], ["Si", 0.5, 0.8327, 0.0547], ["Si", 0.5001, 0.3336, 0.0547], ["Si", 0.6671, 0.6675, 0.0545], ["Si", 0.8339, 0.9996, 0.0541], ["Si", 0.6665, 0.1656, 0.0541], ["Si", 0.8312, 0.499, 0.0541], ["Si", 0.0001, 0.8335, 0.0539], ["Si", 0.0003, 0.3328, 0.0546], ["C", 0.1667, 0.5, 0.068], ["C", 0.3333, 0.8333, 0.068], ["C", 0.1667, 1.0, 0.068], ["C", 0.3333, 0.3333, 0.068], ["C", 0.5, 0.6667, 0.068], ["C", 0.5, 0.1667, 0.068], ["C", 0.6667, 0.5, 0.068], ["C", 0.8333, 0.8333, 0.068], ["C", 0.6667, 1.0, 0.068], ["C", 0.8333, 0.3333, 0.068], ["C", 0.0, 0.6667, 0.068], ["C", 0.0, 0.1667, 0.068], ["Si", 0.1667, 0.5, 0.109], ["Si", 0.3333, 0.8333, 0.109], ["Si", 0.1667, 1.0, 0.109], ["Si", 0.3333, 0.3333, 0.109], ["Si", 0.5, 0.6667, 0.109], ["Si", 0.5, 0.1667, 0.109], ["Si", 0.6667, 0.5, 0.109], ["Si", 0.8333, 0.8333, 0.109], ["Si", 0.6667, 1.0, 0.109], ["Si", 0.8333, 0.3333, 0.109], ["Si", 0.0, 0.6667, 0.109], ["Si", 0.0, 0.1667, 0.109], ["C", 0.1667, 0.6667, 0.1226], ["C", 0.3333, 0.0, 0.1226], ["C", 0.1667, 0.1667, 0.1226], ["C", 0.3333, 0.5, 0.1226], ["C", 0.5, 0.8333, 0.1226], ["C", 0.5, 0.3333, 0.1226], ["C", 0.6667, 0.6667, 0.1226], ["C", 0.8333, 0.0, 0.1226], ["C", 0.6667, 0.1667, 0.1226], ["C", 0.8333, 0.5, 0.1226], ["C", 0.0, 0.8333, 0.1226], ["C", 0.0, 0.3333, 0.1226], ["Si", 0.1667, 0.6667, 0.1635], ["Si", 0.3333, 0.0, 0.1635], ["Si", 0.1667, 0.1667, 0.1635], ["Si", 0.3333, 0.5, 0.1635], ["Si", 0.5, 0.8333, 0.1635], ["Si", 0.5, 0.3333, 0.1635], ["Si", 0.6667, 0.6667, 0.1635], ["Si", 0.8333, 0.0, 0.1635], ["Si", 0.6667, 0.1667, 0.1635], ["Si", 0.8333, 0.5, 0.1635], ["Si", 0.0, 0.8333, 0.1635], ["Si", 0.0, 0.3333, 0.1635], ["C", 1.0, 0.5, 0.177], ["C", 0.1667, 0.8333, 0.177], ["C", 0.0, 0.0, 0.177], ["C", 0.1667, 0.3333, 0.177], ["C", 0.3333, 0.6667, 0.177], ["C", 0.3333, 0.1667, 0.177], ["C", 0.5, 0.5, 0.177], ["C", 0.6667, 0.8333, 0.177], ["C", 0.5, 1.0, 0.177], ["C", 0.6667, 0.3333, 0.177], ["C", 0.8333, 0.6667, 0.177], ["C", 0.8333, 0.1667, 0.177], ["Si", 1.0, 0.5, 0.218], ["Si", 0.1667, 0.8333, 0.218], ["Si", 0.0, 0.0, 0.218], ["Si", 0.1667, 0.3333, 0.218], ["Si", 0.3333, 0.6667, 0.218], ["Si", 0.3333, 0.1667, 0.218], ["Si", 0.5, 0.5, 0.218], ["Si", 0.6667, 0.8333, 0.218], ["Si", 0.5, 1.0, 0.218], ["Si", 0.6667, 0.3333, 0.218], ["Si", 0.8333, 0.6667, 0.218], ["Si", 0.8333, 0.1667, 0.218], ["C", 0.1667, 0.6667, 0.2316], ["C", 0.3333, 0.0, 0.2316], ["C", 0.1667, 0.1667, 0.2316], ["C", 0.3333, 0.5, 0.2316], ["C", 0.5, 0.8333, 0.2316], ["C", 0.5, 0.3333, 0.2316], ["C", 0.6667, 0.6667, 0.2316], ["C", 0.8333, 0.0, 0.2316], ["C", 0.6667, 0.1667, 0.2316], ["C", 0.8333, 0.5, 0.2316], ["C", 0.0, 0.8333, 0.2316], ["C", 0.0, 0.3333, 0.2316], ["H", 0.1667, 0.6667, 0.2548], ["H", 0.3333, 0.0, 0.2548], ["H", 0.1667, 0.1667, 0.2548], ["H", 0.3333, 0.5, 0.2548], ["H", 0.5, 0.8333, 0.2548], ["H", 0.5, 0.3333, 0.2548], ["H", 0.6667, 0.6667, 0.2548], ["H", 0.8333, 0.0, 0.2548], ["H", 0.6667, 0.1667, 0.2548], ["H", 0.8333, 0.5, 0.2548], ["H", 0.0, 0.8333, 0.2548], ["H", 0.0, 0.3333, 0.2548], ["In", 0.9774, 0.7723, 0.8215], ["O", 0.4495, 0.4846, 0.7956], ["O", 0.7076, 0.6075, 0.6801], ["In", 0.3174, 0.7303, 0.949], ["O", 0.2036, 0.7511, 0.6729], ["O", 0.1281, 0.432, 0.7804], ["N", 0.1799, 0.3488, 0.8249], ["O", 0.5062, 0.0042, 0.6289], ["O", 0.988, 0.5986, 0.7963], ["In", 0.6823, 0.0178, 0.6541], ["O", 0.8142, 0.4957, 0.9089], ["O", 0.4736, 0.0063, 0.846], ["In", 0.7905, 0.9825, 0.7986], ["In", 0.0486, 0.9476, 0.764], ["In", 0.1962, 0.0885, 0.6861], ["In", 0.3715, 0.9758, 0.8071], ["O", 0.613, 0.6338, 0.9212], ["N", 0.6698, 0.3223, 0.6314], ["O", 0.302, 0.6529, 0.7302], ["B", 0.4332, 0.917, 0.902], ["B", 0.3958, 0.617, 0.7166], ["In", 0.6775, 0.1406, 0.7224], ["In", 0.1682, 0.5485, 0.6537], ["O", 0.1385, 0.2299, 0.7153], ["O", 0.0802, 0.2611, 0.9066], ["O", 0.564, 0.6757, 0.8411], ["In", 0.5346, 0.6453, 0.6542], ["O", 0.8299, 0.0787, 0.7323], ["O", 0.3532, 0.6575, 0.629], ["O", 0.5117, 0.5179, 0.966], ["N", 0.2958, 0.9041, 0.8974], ["N", 0.6264, 0.3021, 0.7395], ["N", 0.9937, 0.5084, 0.6302], ["B", 0.7897, 0.3721, 0.8969], ["O", 0.7484, 0.8995, 0.8943], ["O", 0.1422, 0.3142, 0.6264], ["N", 0.6815, 0.8403, 0.6321], ["In", 0.1659, 0.1605, 0.9349], ["O", 0.8643, 0.8264, 0.7923], ["In", 0.933, 0.7282, 0.7118], ["O", 0.1626, 0.8375, 0.6289], ["N", 0.7313, 0.3264, 0.8676], ["O", 0.0118, 0.0434, 0.6266], ["O", 0.4813, 0.9705, 0.9646], ["O", 0.9489, 0.7914, 0.9077], ["O", 0.0697, 0.7667, 0.7473], ["O", 0.2858, 0.9953, 0.7129], ["B", 0.1146, 0.287, 0.69], ["N", 0.3691, 0.7845, 0.789], ["In", 0.3683, 0.6176, 0.8182], ["B", 0.9019, 0.4117, 0.7084], ["O", 0.5486, 0.0387, 0.6851], ["B", 0.8066, 0.9118, 0.8677], ["N", 0.0489, 0.8626, 0.674], ["In", 0.0137, 0.36, 0.9365], ["N", 0.4911, 0.3668, 0.9266], ["O", 0.4561, 0.5407, 0.7289], ["O", 0.4924, 0.9553, 0.745], ["In", 0.0246, 0.2691, 0.7487], ["O", 0.8467, 0.1737, 0.9646], ["O", 0.88, 0.8365, 0.8607], ["O", 0.3137, 0.1468, 0.6296], ["In", 0.8197, 0.5024, 0.6528], ["In", 0.8014, 0.8272, 0.9356], ["O", 0.1636, 0.327, 0.9636], ["O", 0.1848, 0.9363, 0.8311], ["B", 0.8452, 0.9806, 0.7149], ["O", 0.0006, 0.9975, 0.9613], ["O", 0.981, 0.487, 0.9668], ["In", 0.8739, 0.4622, 0.8368], ["In", 0.5495, 0.4565, 0.8385], ["In", 0.4143, 0.1314, 0.7449], ["B", 0.5476, 0.513, 0.9378], ["In", 0.6819, 0.1127, 0.8621], ["O", 0.9258, 0.921, 0.7254], ["N", 0.2691, 0.0787, 0.7778], ["O", 0.2589, 0.5845, 0.8588], ["O", 0.159, 0.8043, 0.9634], ["O", 0.9353, 0.322, 0.8164], ["N", 0.2845, 0.1877, 0.8957], ["In", 0.9699, 0.6395, 0.9377], ["In", 0.794, 0.465, 0.7694], ["O", 0.0528, 0.1788, 0.6687], ["O", 0.8369, 0.2867, 0.6933], ["O", 0.6677, 0.8494, 0.9645], ["O", 0.876, 0.1693, 0.6298], ["O", 0.4927, 0.4789, 0.6284], ["In", 0.3628, 0.8492, 0.7054], ["In", 0.1736, 0.6944, 0.8799], ["O", 0.8207, 0.2748, 0.9119], ["O", 0.6128, 0.0198, 0.7912], ["O", 0.9436, 0.4171, 0.7378], ["O", 0.5635, 0.0439, 0.9023], ["B", 0.9304, 0.7594, 0.879], ["N", 0.4185, 0.7774, 0.9077], ["In", 0.6023, 0.6332, 0.7678], ["O", 0.3477, 0.1864, 0.9639], ["B", 0.0259, 0.1828, 0.6376], ["O", 0.1563, 0.4266, 0.6884], ["O", 0.8381, 0.6765, 0.6272], ["O", 0.1243, 0.5835, 0.9197], ["B", 0.5234, 0.8925, 0.773], ["O", 0.6166, 0.8292, 0.7681], ["O", 0.7199, 0.4902, 0.8111], ["B", 0.0731, 0.3631, 0.8082], ["In", 0.6608, 0.1266, 0.9418], ["In", 0.272, 0.2465, 0.8022], ["O", 0.4181, 0.2636, 0.6872], ["In", 0.5084, 0.6702, 0.885], ["B", 0.4127, 0.3322, 0.9001], ["O", 0.785, 0.9437, 0.6879], ["N", 0.9762, 0.6738, 0.8619], ["O", 0.7464, 0.6013, 0.7429], ["O", 0.9162, 0.5349, 0.6956], ["B", 0.4876, 0.277, 0.9511], ["In", 0.3264, 0.066, 0.8656], ["In", 0.4904, 0.1764, 0.6535], ["In", 0.1653, 0.6498, 0.7664], ["B", 0.1381, 0.8156, 0.6578], ["O", 0.0033, 0.1169, 0.7801], ["In", 0.5809, 0.4453, 0.7107], ["In", 0.2, 0.3496, 0.8697], ["N", 0.4297, 0.4395, 0.8785], ["In", 0.869, 0.8542, 0.653], ["O", 0.4409, 0.6863, 0.6898], ["O", 0.411, 0.2321, 0.8321], ["O", 0.8299, 0.6755, 0.9642], ["O", 0.7917, 0.9978, 0.8465], ["N", 0.6142, 0.2876, 0.963]]}, "definitions": "The barrier for holes is the channel's valence edge less the insulator's, and that for electrons is the insulator's conduction edge less the channel's. By our own rule, the glass's valence edge passes over one filled level for every 20 anions, which in oxides usually puts it 0.2 to 0.7 eV under the highest, and with nitrogen can put it further. Its conduction edge passes over up to as many empty levels that are spread over fewer than ten atoms.", "notes_on_the_results": {"known_limit": "Against 12 measured cases on GaN and SiC, ten of this method's conduction edges were within about 0.8 eV, as often high as low. MgO's was about 3 eV too low, and that of an oxide of Al and Ti 1.5 eV too high. So a change in the barrier for electrons between insulators was no better than predicting none. "}, "run_times": ["r²SCAN and HSE06 on the channel's crystal (8 atoms): 8 s on 16 vCPUs (Intel Xeon).", "melt, quench and vibrations of the glass with PET-MAD, 6 runs (125 atoms): 2,377 to 2,648 s each on 4 vCPUs (AMD EPYC).", "r²SCAN relaxation of the glass in the DFT code, 6 runs (125 atoms): 367 to 990 s each on 16 vCPUs (AMD EPYC, Intel Xeon).", "levels of the glass in the DFT code, once with HSE06 and twice with dielectric-dependent PBE0, 5 runs (125 atoms): 336 to 1,055 s each on 16 vCPUs (AMD EPYC, Intel Xeon).", "melt and quench of the insulator on the channel with PET-MAD, 10 runs (297 atoms): 1,058 to 1,711 s each on 16 vCPUs (AMD EPYC, Intel Xeon).", "r²SCAN relaxation of the stack in the DFT code, 10 runs (393 atoms): 274 to 633 s each on 16 vCPUs (AMD EPYC, Intel Xeon)."]}